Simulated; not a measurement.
{"formula": "Sr4SbPO", "space_group": "I4mm", "property": "Seebeck coefficient against doping and temperature", "of": {"carriers": "electrons"}, "method": {"name": "Boltzmann equation at a constant relaxation time, on r²SCAN's bands with spin–orbit coupling and without rVV10", "program": "The DFT code and BoltzTraP2 26.3.1", "known_error": "In our only tests with gaps over 1 eV in r²SCAN, on three oxides and TiCoSb, whose gaps reach 2.2 eV, it fell short of all 14 measured coefficients, typically by a third. Our checks add no k-points between the lines that a note describes, so a value can occasionally be off by several times what they show, above all where many bands cross near an edge, as in a supercell."}, "notes": ["Each mass is that of one parabolic band with as many electrons and the same conductivity or Seebeck coefficient.", "The values without an axis are for grains of all orientations side by side.", "While one sign of carrier conducts, the coefficient depends on how the relaxation time changes with energy, and not on its length. The second set of values has scattering in proportion to the density of states, which in doped crystals missed measurements by more, nearly always falling short, and sometimes had the wrong sign.", "The highest power factor is sought among the dopings of 10¹⁷ to 10²¹ per cm³ that give the coefficient the carriers' own sign, and leave the Fermi level within 0.5 eV of the gap.", "Doping only moves the Fermi level in the static crystal's bands, which is crude at 10²¹ per cm³. Phonon drag and polarons are left out, and whether the crystal can be so doped or so heated isn't calculated.", "The remaining notes are on the crystal's structure and ground state.", "The gap in r²SCAN+rVV10 is typically 20 to 30% too narrow, by our tests.", "With spin–orbit coupling a gap in r²SCAN+rVV10 is usually too narrow, so it needn't be nearer the real one than the gap without."], "caution": "Some of these results are doubtful; see the notes after them.", "values": {"net_doping_per_cm3": [1e+18, 1e+19, 1e+20, 1e+21], "seebeck_coefficient_microvolt_per_K": {"300 K": [-356, -171, -52, null], "600 K": [-450, -257, -101, null], "900 K": [-510, -315, -144, null]}, "seebeck_coefficient_with_scattering_by_density_of_states_microvolt_per_K": {"300 K": [-305, -126, -19, null], "600 K": [-391, -199, -45, null], "900 K": [-443, -248, -74, null]}, "seebeck_coefficient_by_axis_microvolt_per_K": {"a": {"300 K": [-355, -171, -52, null], "600 K": [-450, -258, -103, null], "900 K": [-512, -317, -147, null]}, "c": {"300 K": [-359, -174, -50, null], "600 K": [-449, -255, -84, null], "900 K": [-496, -300, -116, null]}}, "conductivity_over_relaxation_time_1e18_per_ohm_m_s": {"300 K": [0.093, 0.9, 7.2, null], "600 K": [0.083, 0.81, 6.8, null], "900 K": [0.073, 0.71, 6.2, null]}, "conductivity_over_relaxation_time_by_axis_1e18_per_ohm_m_s": {"a": {"300 K": [0.12, 1.2, 9.7, null], "600 K": [0.11, 1.1, 9.1, null], "900 K": [0.098, 0.96, 8.4, null]}, "c": {"300 K": [0.029, 0.29, 2.4, null], "600 K": [0.026, 0.26, 2.1, null], "900 K": [0.022, 0.22, 1.8, null]}}, "undoped_seebeck_coefficient_microvolt_per_K": {"900 K": -313}, "undoped_seebeck_coefficient_with_scattering_by_density_of_states_microvolt_per_K": {"900 K": -694}, "undoped_seebeck_coefficient_by_axis_microvolt_per_K": {"a": {"900 K": -276}, "c": {"900 K": -773}}, "undoped_conductivity_over_relaxation_time_1e18_per_ohm_m_s": {"900 K": 0.001}, "undoped_conductivity_over_relaxation_time_by_axis_1e18_per_ohm_m_s": {"a": {"900 K": 0.0014}, "c": {"900 K": 0.00023}}, "undoped_carriers_of_each_sign_per_cm3": {"900 K": 9600000000000000.0}, "fermi_level_above_the_conduction_band_bottom_eV": {"300 K": [-0.04, 0.03, 0.2, null], "600 K": [-0.14, -0.01, 0.18, null], "900 K": [-0.27, -0.08, 0.15, null]}, "conductivity_mass_in_electron_masses": {"300 K": [0.3, 0.31, 0.39, null], "600 K": [0.34, 0.35, 0.42, null], "900 K": [0.39, 0.39, 0.46, null]}, "seebeck_mass_in_electron_masses": {"300 K": [0.34, 0.35, 0.38, null], "600 K": [0.36, 0.36, 0.39, null], "900 K": [0.38, 0.38, 0.41, null]}, "highest_power_factor_over_relaxation_time_1e10_W_per_m_K2_s": {"300 K": 2.7, "600 K": 7.2, "900 K": null}, "doping_at_that_power_factor_per_cm3": {"300 K": 2e+19, "600 K": 5e+19, "900 K": null}, "seebeck_coefficient_at_that_power_factor_microvolt_per_K": {"300 K": -135, "600 K": -140, "900 K": null}, "gap_of_these_bands_eV": 1.4}, "structure": {"cell": {"a": 4.847, "c": 16.954}, "sites": [["Sr", "2a", 0, 0, 0], ["Sr", "2a", 0, 0, 0.3536], ["Sr", "4b", 0, 0.5, 0.1599], ["Sb", "2a", 0, 0, 0.8045], ["P", "2a", 0, 0, 0.5336], ["O", "2a", 0, 0, 0.1452]], "relaxed_in": "r²SCAN+rVV10", "starting_structure": "a calculated one from the Open Quantum Materials Database"}, "ground_state": {"method": "r²SCAN+rVV10", "program": "dft", "energy_above_hull_meV_per_atom": 2, "magnetic_order": "none"}, "notes_on_the_results": {"notes": ["The bands have a gap of 1.40 eV, against a gap of 1.52 eV without spin–orbit coupling.", "Within 0.3 eV of their bottom, the conduction bands have minima at the zone-boundary point k = (0, 0, 1) (one valley). Here k is in the reciprocal axes of the conventional cell. Valleys with a barrier of under 15 meV between them count as one. Where two bands cross, the interpolation can make the crossing look like a valley.", "The sums count the calculated bands' states within 1.2 eV of the band edges, with BoltzTraP2's limit on the Fermi function's argument (fd._FD_XMAX) set to 60. For the second set, our script finds the mean squared velocity at each energy in bins of 0.005 meV, on up to eight randomly shifted k-meshes.", "BoltzTraP2 interpolated the bands from 212 k-points that symmetry leaves distinct, and misses further points near the edges by about 1 meV. The crystal's lattice planes lie up to 8.5 Å apart, so each k-point near a band edge was put on a line of 12 across the zone, at right angles to those planes. As a check, the sums were repeated with lines of half as many, and with a Fourier series that is smoother from one line to the next, each time with other random shifts. That changes the given tables of Seebeck coefficients and conductivities by 2% or less, with a coefficient's size taken as at least 86 μV/K and at most 500. Any that it changes by over 5%, or doesn't give, is null, as is an axis's coefficient wherever its conductivity is. So is any mass or power factor that rests on one, or itself changes by over 10%, or whose best doping isn't settled.", "The undoped values hang on the gap, and the coefficient above all on the assumption that electrons and holes have the same relaxation time. At 900 K they hold only for a perfect crystal, since a real one's defects can outnumber so few carriers. At 300 and 600 K so few carriers cross the gap that they aren't given.", "A null Seebeck coefficient at one doping is where the Fermi level would lie over 0.5 eV beyond the gap, which wasn't calculated."]}, "run_times": {"this_property": ["r²SCAN single point, 2 runs (7 atoms): 10 s (75 k-points) and 12 s (243 k-points) on 4 vCPUs (AMD EPYC).", "r²SCAN single point with band energies, 2 runs (7 atoms, 75 k-points): 9 s (bands at 6 k-points) and 13 s (bands at 39 k-points) on 4 vCPUs (AMD EPYC).", "r²SCAN+SOC single point with band energies, 3 runs (7 atoms, 75 k-points): from 10 s (bands at 30 k-points) to 17 s (bands at 55 k-points) on 16 vCPUs, summing to 39 s.", "r²SCAN+SOC single point with band energies (7 atoms, 75 k-points, bands at 117 k-points): 3.3 min on 4 vCPUs (Intel Xeon).", "BoltzTraP2, band interpolation and Boltzmann transport, 3 runs (7 atoms, 20 bands): from 19 s to 23 s (both of those: 212 irreducible k-points) on 4 vCPUs (AMD EPYC), summing to 63 s.", "BoltzTraP2, band interpolation and search for valleys (7 atoms, 20 bands, 101 irreducible k-points): 3 s on 4 vCPUs (AMD EPYC).", "Together these used 31 vCPU-minutes."]}}